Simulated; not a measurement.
{"formula": "KTeF5", "space_group": "Pbcm", "property": "relaxed structure and formation energy", "method": {"name": "r²SCAN", "program": "our DFT code", "known_error": "On oxides and halides in our tests, it missed measured formation enthalpies by 0.07 eV per atom and volumes by 1% on average. Its competing phases and elements may have used one too. Put on one zero, their energies agreed within 0.13 meV per atom in nine of ten, but about one magnetic run in fifty ended in another state."}, "notes": ["The values with spin–orbit coupling rest on a further run, with no atom moved. All the others leave it out. In our tests on six compounds, our DFT code and VASP differed by 0.01 eV per atom on average in the coupling's effect on the formation energy.", "The hull is built from a list of measured and predicted phases of these elements, in the same method. Most of those were relaxed by a learned potential and then loosely by DFT, which in a few left the potential's cell as it was.", "A label such as F1 counts that element's sites, in the structure's order.", "The formation energy is relative to bcc K, trigonal Te and F₂ molecules.", "The gap of a halide in r²SCAN is typically 25 to 35% too narrow, by our tests."], "values": {"formation_energy_eV_per_atom": -2.576, "energy_above_hull_meV_per_atom": 0, "cohesive_energy_eV_per_atom": 3.65, "band_gap_eV": 5.95, "gap_is_direct": false, "least_direct_gap_eV": 6.06, "density_g_per_cm3": 3.58, "volume_Å3_per_atom": 17.32, "magnetic_order": "none", "formation_energy_with_spin_orbit_eV_per_atom": -2.565, "band_gap_with_spin_orbit_eV": 5.86, "least_direct_gap_with_spin_orbit_eV": 5.97, "dimensions_of_bonding": 3, "is_polar": false, "nearest_neighbours_Å": {"Te–F": 1.9, "K–F": 2.68}, "neighbours": {"K": "10 F at 2.68 to 2.89 Å", "Te": "5 F (1 at 1.90 and 4 at 1.98 Å)", "F1": "1 Te at 1.90 Å and 2 K at 2.89 Å", "F2": "1 Te at 1.98 Å and 2 K at 2.68 and 2.85 Å", "F3": "1 Te at 1.98 Å and 2 K at 2.70 and 2.87 Å"}, "lowest_mixture_of_other_formulas": [{"formula": "KTe2F9", "space_group": "P-1", "share_of_atoms": 0.571, "formation_energy_eV_per_atom": -2.437, "structure_is_from": "the Materials Project"}, {"formula": "K2TeF6", "space_group": "P31c", "share_of_atoms": 0.429, "formation_energy_eV_per_atom": -2.663, "structure_is_by_analogy": true}], "energy_above_that_mixture_meV_per_atom": -42}, "measured": ["Measured at an unlisted temperature: a = 4.735 Å, b = 9.209 Å and c = 11.227 Å (Mastin et al., Inorganic Chemistry 9, 2100, 1970; COD 4344331). The relaxed volume is 0.9% smaller. In the measured cell, the relaxed fractional coordinates put every atom within 0.12 Å of its measured place.", "Measured: density 3.57 g/cm³ (single crystal, X-ray density).", "Measured: density 3.547 g/cm³ (single crystal, 298 K, X-ray density).", "Measured: volume 17.48 Å³/atom (diffraction)."], "structure": {"cell": {"a": 4.665, "b": 9.184, "c": 11.32}, "sites": [["K", "4c", 0.0071, 0.25, 0], ["Te", "4d", 0.3809, 0.0609, 0.25], ["F", "4d", 0.0968, 0.2089, 0.25], ["F", "8e", 0.1161, 0.512, 0.6268], ["F", "8e", 0.4717, 0.693, 0.1259]], "relaxed_in": "r²SCAN", "before_relaxation": {"source": "a measured one from the Crystallography Open Database", "space_group": "Pbcm", "cell": {"a": 4.735, "b": 9.209, "c": 11.227}, "sites": [["K", "4c", 0.0027, 0.25, 0], ["Te", "4d", 0.3876, 0.0556, 0.25], ["F", "4d", 0.1201, 0.2037, 0.25], ["F", "8e", 0.13, 0.5146, 0.627], ["F", "8e", 0.4663, 0.6844, 0.1265]]}}, "notes_on_the_results": {"notes": ["DFT reaches this structure both by itself and after a learned potential has taken the relaxation's first steps. No distortion of lower symmetry was looked for, except any that an order of spins or orbitals brings, so the crystal may be unstable against one.", "Another structure of this formula, one built by analogy with a form of CsTeF₅, in space group Pnma, lies 18 meV per atom above the crystal.", "No moments survive from a start with parallel spins.", "The band gap is indirect, from the zone-boundary point k = (0.5, 0, 0) to Γ. The least direct gap lies at the zone-boundary point k = (0.5, 0, 0). Here k is in the reciprocal axes of the conventional cell."]}, "run_times": {"relaxation_and_ground_state": ["Our DFT code, r²SCAN single point, 3 runs (28 atoms): from 15 s (16 k-points) to 33 s (24 k-points, spin-polarised) on 4 vCPUs (AMD EPYC), summing to 80 s.", "Our DFT code, r²SCAN single point (28 atoms, 84 k-points): 14 s on 16 vCPUs (AMD EPYC).", "Our DFT code, r²SCAN relaxation, 2 runs (28 atoms): 11 s (16 k-points, 4 steps) and 15 s (24 k-points, 6 steps) on 16 vCPUs (AMD EPYC).", "Our DFT code, r²SCAN single point with band energies, 3 runs (28 atoms, 24 k-points): from 7 s (bands at 13 k-points) to 20 s (bands at 55 k-points) on 16 vCPUs (AMD EPYC), summing to 41 s.", "Our DFT code, r²SCAN+SOC single point with band energies (28 atoms, 16 k-points, bands at 11 k-points): 27 s on 16 vCPUs (AMD EPYC).", "Together these used 34 vCPU-minutes."]}}